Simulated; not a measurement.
{"formula": "RbInP2S7", "space_group": "C2", "property": "spin–orbit splittings at the band edges", "method": {"name": "r²SCAN with spin–orbit coupling", "program": "dft", "known_error": "In our tests on 11 semiconductors with no atom heavier than tellurium, r²SCAN's split-off energies were typically 5% under the measured ones (in Carrier and Wei, arXiv:cond-mat/0403409), while its gaps are usually too narrow, and its spin splittings have had only one test against measurement (Sakano et al., arXiv:1205.3005)."}, "notes": ["The bands, and so the gap, were made self-consistent with spin–orbit coupling, with no atom moved.", "Coordinates of k are in the reciprocal axes of the conventional cell.", "The remaining notes are on the crystal's structure and ground state.", "The gap in r²SCAN+rVV10 is typically 20 to 30% too narrow, by our tests."], "structure": {"cell": {"a": 8.785, "b": 9.953, "c": 6.374, "beta": 97.76}, "sites": [["Rb", "2a", 0, 0, 0], ["In", "2b", 0, 0.6007, 0.5], ["P", "4c", 0.197, 0.2599, 0.5889], ["S", "2b", 0, 0.1336, 0.5], ["S", "4c", 0.1394, 0.4218, 0.753], ["S", "4c", 0.1717, 0.6395, 0.2026], ["S", "4c", 0.1994, 0.7884, 0.6704]], "relaxed_in": "r²SCAN+rVV10", "starting_structure": "a guess, made by putting other elements into another crystal's structure, and relaxing or resizing it with learned potentials"}, "values": {"r²SCAN_gap_without_the_coupling_eV": 2.5, "r²SCAN_gap_with_the_coupling_eV": 2.5, "valence_top_at": "Γ", "conduction_bottom_at": "near k = (0.21, 0, −0.23)", "valence_spin_splitting_meV": 0, "valence_spin_splitting_coefficient_α_eV_Å": "under 0.05", "conduction_spin_splitting_meV": 5}, "ground_state": {"method": "r²SCAN+rVV10", "program": "dft", "energy_above_hull_meV_per_atom": 0, "magnetic_order": "none"}, "notes_on_the_results": {"notes": ["Without the coupling, neither edge is a threefold level that lies clear of the other bands, so no split-off energy is given.", "Spins at the valence edge: the band's two branches lie within 1 meV of each other. Near Γ they have no splitting that is linear in k, or one with a coefficient under 0.05 eV Å. The fit gives about 0.036, which is too small to be resolved here.", "Spins at the conduction edge: the band's two branches lie 5.2 meV apart. The edge is a valley away from the k-points at which time reversal makes them meet, so it has no linear coefficient."]}, "run_times": {"this_property": ["r²SCAN single point, 2 runs (11 atoms): 8 s (36 k-points) and 20 s (150 k-points) on 4 vCPUs (Intel Xeon).", "r²SCAN single point with band energies (11 atoms, 36 k-points, bands at 90 k-points): 9 s on 16 vCPUs (AMD EPYC).", "r²SCAN single point with band energies, 2 runs (11 atoms, 36 k-points): 11 s (bands at 11 k-points) and 37 s (bands at 37 k-points) on 4 vCPUs (Intel Xeon).", "r²SCAN+SOC single point with band energies (11 atoms, 36 k-points, with a search for the band edges over many further k-points): 24 s on 16 vCPUs (AMD EPYC).", "Together these used 14 vCPU-minutes."]}}